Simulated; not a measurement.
{"formula": "Sb2OF8", "space_group": "C2/m", "property": "spin–orbit splittings at the band edges", "method": {"name": "r²SCAN with spin–orbit coupling", "program": "dft", "known_error": "In our tests on 11 semiconductors with no atom heavier than tellurium, r²SCAN's split-off energies were typically 5% under the measured ones (in Carrier and Wei, arXiv:cond-mat/0403409), while its gaps are usually too narrow, and its spin splittings have had only one test against measurement (Sakano et al., arXiv:1205.3005)."}, "notes": ["The bands, and so the gap, were made self-consistent with spin–orbit coupling, with no atom moved.", "The crystal has an inversion, which with time reversal keeps every level twofold, so no band's spins are split.", "The remaining notes are on the crystal's structure and ground state.", "The gap of a halide in r²SCAN+rVV10 is typically 25 to 35% too narrow, by our tests."], "structure": {"cell": {"a": 10.249, "b": 6.409, "c": 5.73, "beta": 112.86}, "sites": [["Sb", "4i", 0.1839, 0, 0.0019], ["O", "2a", 0, 0, 0], ["F", "4i", 0.1328, 0, 0.6555], ["F", "4i", 0.282, 0, 0.3493], ["F", "8j", 0.1462, 0.3149, 0.998]], "relaxed_in": "r²SCAN+rVV10", "starting_structure": "a calculated one from the Alexandria database"}, "values": {"r²SCAN_gap_without_the_coupling_eV": 3.1, "r²SCAN_gap_with_the_coupling_eV": 3.11, "valence_top_at": "Γ", "conduction_bottom_at": "Γ", "valence_spin_splitting_meV": 0, "valence_spin_splitting_coefficient_α_eV_Å": 0, "conduction_spin_splitting_meV": 0, "conduction_spin_splitting_coefficient_α_eV_Å": 0}, "ground_state": {"method": "r²SCAN+rVV10", "program": "dft", "energy_above_hull_meV_per_atom": 77, "magnetic_order": "none"}, "notes_on_the_results": {"notes": ["Without the coupling, neither edge is a threefold level that lies clear of the other bands, so no split-off energy is given.", "The remaining notes are on the crystal's structure and ground state.", "Another structure of this formula, one from the Materials Project in space group P2/c, whose strongest bonds, judged by their lengths, form chains, lies 18 meV per atom below the crystal."]}, "run_times": {"this_property": ["r²SCAN single point, 2 runs (11 atoms): 8 s (60 k-points) and 16 s (216 k-points) on 4 vCPUs.", "r²SCAN single point with band energies (11 atoms, 60 k-points, bands at 116 k-points): 9 s on 16 vCPUs (AMD EPYC).", "r²SCAN single point with band energies (11 atoms, 60 k-points, bands at 21 k-points): 10 s on 4 vCPUs (Intel Xeon).", "r²SCAN+SOC single point with band energies (11 atoms, 60 k-points, with a search for the band edges over many further k-points): 23 s on 16 vCPUs (Intel Xeon).", "Together these used 11 vCPU-minutes."]}}